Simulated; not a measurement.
{"formula": "Pd3Pt3In", "space_group": "P6_3/m", "property": "Bader charges", "method": {"name": "r²SCAN, with Bader's analysis of the density", "program": "our DFT code", "known_error": "In our tests on over 100 crystals, our DFT code's and VASP's mean charges of an element differed by 0.01 e in the median, and by about 0.3 e at most, in perchlorates, where our DFT code's match a calculation with all the electrons."}, "notes": ["A Bader charge is not an oxidation state: in a salt it's usually smaller, and in an alloy it also counts how the atoms share the space.", "Our own script averages the atoms' charges, and gives any maximum of the density on a bond between two like atoms of a non-metal or metalloid to those atoms.", "Electrons between the atoms, as in an electride, count as an atom's unless the density has a maximum there.", "The values leave out spin–orbit coupling."], "caution": "The crystal's structure or ground state is in some doubt; see the notes after the results.", "values": {"mean_charges_e": {"Pd": 0.01, "Pt": -0.37, "In": 1.07}, "mean_basin_volumes_Å3": {"Pd": 14.9, "Pt": 17.5, "In": 13.1}}, "structure": {"cell": {"a": 7.383, "c": 4.667}, "sites": [["Pd", "6h", 0.0439, 0.237, 0.25], ["Pt", "6h", 0.4662, 0.3774, 0.25], ["In", "2c", "1/3", "2/3", 0.25]], "relaxed_in": "r²SCAN", "starting_structure": "a calculated one from the Alexandria database"}, "ground_state": {"method": "r²SCAN", "program": "our DFT code", "energy_above_hull_meV_per_atom": 88, "magnetic_order": "ferromagnetic", "kind_of_order_is_decided_in_this_method": false}, "notes_on_the_results": {"notes": ["The remaining notes are on the crystal's structure and ground state.", "The magnetic order is undecided, since the lowest states are too close to rank with confidence. DFT often gives a metal weak moments that the real one lacks, so this one's may not be real."]}, "run_times": {"this_property": ["Our DFT code, r²SCAN single point with Bader charges (14 atoms, 539 k-points, spin-polarised): 43 s on 16 vCPUs (Intel Xeon)."]}}